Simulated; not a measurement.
{"formula": "GdCuTeS", "space_group": "P2_1/c", "property": "electric field gradients and quadrupole couplings", "method": {"name": "r²SCAN", "program": "dft", "known_error": "In our tests on 74 crystals, none a known magnet or with a U, 83 quadrupole couplings lay typically 10% from the measured ones, but small ones can be far off, and in four salts with nearly degenerate d orbitals Fe's Mössbauer splittings were mostly 1.6 to 3 times too large."}, "notes": ["The gradients are for atoms at rest. Vzz is the tensor's principal value of largest size. A coupling is the size of eQVzz/h, for the isotope's tabulated quadrupole moment Q (Stone, IAEA, INDC(NDS)-0833, 2021).", "Spin–orbit coupling is left out, which can move the gradients at and beside Gd and Te. In our tests it moved some heavy elements' by next to nothing, and Bi's in Bi₂Se₃ by over half.", "The gradient at Gd is less sure than the known error says: in our tests on three metals, Gd's was 0.4 to 1.6 times the measured one.", "The gradients are those of the magnetic state, whose order, uneven filling of the orbitals or slight distortion can give a site a gradient or an asymmetry that the structure's symmetry forbids. Where it makes a site's atoms differ, the largest is given. An NQR line leaves out the hyperfine field of that order, which would split it.", "The remaining notes are on the crystal's structure and ground state.", "With spin–orbit coupling a gap in r²SCAN is usually too narrow, so it needn't be nearer the real one than the gap without.", "r²SCAN can choose the wrong magnetic order, or give one to a crystal that really has none."], "caution": "The crystal's structure or ground state is in some doubt; see the notes after the results.", "values": {"sites": {"Gd": {"Vzz_1e21_V_per_m2": -10.0, "asymmetry": 0.66, "isotope": "155Gd", "quadrupole_coupling_size_MHz": 308, "highest_NQR_line_MHz": 165}, "Cu": {"Vzz_1e21_V_per_m2": -1.79, "asymmetry": 0.34, "Vzz_axis": "towards a neighbouring S", "isotope": "63Cu", "quadrupole_coupling_size_MHz": 9.54, "highest_NQR_line_MHz": 4.86}, "Te": {"Vzz_1e21_V_per_m2": 20.6, "asymmetry": 0.59}, "S": {"Vzz_1e21_V_per_m2": 2.97, "asymmetry": 0.6, "isotope": "33S", "quadrupole_coupling_size_MHz": 4.98, "highest_NQR_line_MHz": 2.63}}}, "structure": {"cell": {"a": 6.341, "b": 7.507, "c": 7.417, "beta": 93.5}, "sites": [["Gd", "4e", 0.1392, 0.0243, 0.2733], ["Cu", "4e", 0.4243, 0.6536, 0.461], ["Te", "4e", 0.3785, 0.1105, 0.7218], ["S", "4e", 0.0817, 0.7298, 0.4998]], "relaxed_in": "r²SCAN", "starting_structure": "a guess, made by putting other elements into another crystal's structure, and relaxing or resizing it with learned potentials"}, "ground_state": {"method": "r²SCAN", "program": "dft", "energy_above_hull_meV_per_atom": 8, "magnetic_order": "antiferromagnetic"}, "notes_on_the_results": {"notes": ["By Löwdin's projections, Cu's d orbitals hold 9.80 electrons, and dxy + dx²−y² − (dxz + dyz)/2 − dz² is +0.02, with z along the axis of Vzz. These counts move charge from anions to cations, so they compare only between sites with like neighbours, and to about 0.03 electron. A positive imbalance makes Vzz more positive, but uneven p orbitals, which aren't counted, often outweigh it.", "The remaining notes are on the crystal's structure and ground state.", "The ground state's band edges weren't searched for again with spin–orbit coupling, so its gap with that may be too wide.", "Without spin–orbit coupling, a narrow gap in r²SCAN of a compound of Sb, Te, Hg or Tl can be too wide as well as too narrow."]}, "run_times": {"this_property": ["r²SCAN single point with electric field gradients (32 atoms, 64 k-points, spin-polarised): 97 s on 16 vCPUs (Intel Xeon).", "r²SCAN single point (32 atoms, 64 k-points, spin-polarised): 3.5 min on 16 vCPUs (Intel Xeon).", "Together these used 82 vCPU-minutes."]}}